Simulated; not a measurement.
{"step": "Ta(CH3)3Cl2* + Si* → Ta(CH3)3Cl* + SiCl*", "face": "TaSi₂(10-12)", "about": "Part of a network of reactions for the thermal atomic layer deposition of TaSi2 on itself. The slab was cut from the crystal at rev-vdW-DF2's lattice (a = 4.800, c = 6.586 Å), and is 7.6 Å thick, with its lowest 52% of atoms held and Si outermost. In rev-vdW-DF2 it had the lowest surface energy of 24 endings of 6 low-index faces that aren't polar, each in its smallest cell, at chemical potentials midway between those of the film's equilibria with its two neighbouring solids. In rev-vdW-DF2's tests of this slab with Cl, CO and an adatom, a finer k-mesh than the energies' moved an energy of adsorption by up to 0.009 eV (0.6%), a wider cell (where the site was the same) by 0.01 eV (0.7%), and more held layers by 0.06 eV (3.8%), where the percentages are of those energies' mean size.", "method": "Plane-wave PAW DFT in our DFT code. rev-vdW-DF2 made the structures and vibrations, from starts that learned potentials proposed, and r²SCAN+rVV10, optB88-vdW and RPBE are single points on those structures. optB88-vdW is close kin to rev-vdW-DF2, so their agreement shows little, and RPBE has no dispersion, so it binds large fragments too weakly. A star marks what is adsorbed. Each fragment is alone in its cell on a clean face, where a film that grows is crowded and rough. Energies are electronic, with no zero-point energy unless they say so. The slab is Ta27Si60, with its lowest 45 atoms held, in a cell of 1.53 nm² by 27.5 Å, with a dipole correction. Its k-mesh is 2×2 shifted for structures and 3×3 shifted for energies, which are extrapolated from a Gaussian smearing of 0.2 eV. Each energy had a search for lower electronic states. rev-vdW-DF2's also tested for a magnet, and the other methods have spin only where it found one. Wavenumbers are with the slab held still, so by the reduced mass the stretch of a bond to one of its atoms is too low, by up to about half where that atom is much the lighter. Reactants and products are each at their lowest found, and apart, from runs that aren't among those timed here. For a metal complex that any cycle doses, a whole silane, H2, O2, O3 and N2O, that is only among the forms in which it lands from the gas. Atoms count as bonded within 1.22 times the sum of their covalent radii plus 0.1 Å, and hollows of different stacking aren't told apart.", "search": "The learned potential PET-MAD began 18 scans and 40 guesses with the bonds half made, and refined the lowest, which it also tried at 24 other places. Another learned potential climbed from 32 copies of the lowest tops. DFT tried 3 of the lowest paths, and a lower one may exist. Moves between sites and conformers are taken to be faster than the step. One calculator jumped between all these structures, which is the likely cause of any warning on its trajectory's energy.", "known_errors": ["Against 15 barriers of small molecules on Ru, Rh, Ir and NiAl, derived from measurements (three are those of functionals that match molecular beams, one of them RPBE), the mean absolute error was 0.41 eV (46% of the mean size) in rev-vdW-DF2, 0.50 (55%) in r²SCAN+rVV10, 0.35 (39%) in optB88-vdW and 0.16 (18%) in RPBE. On average rev-vdW-DF2 put the 7 from the gas 0.56 eV (77%) too low, the 5 splittings on the surface 0.29 eV (31%) too low and the 3 recombinations 0.28 eV (22%) too high. In rev-vdW-DF2, 29 differences between them of over 0.2 eV (0.87 on average) were 58% off, and 86% had the right sign. So rev-vdW-DF2 missed our pass mark (0.2 eV and 25%, with differences under 50% off and 85% right in sign). RPBE met it. Trends between faces are barely tested. No measured case had a halogen, a precursor or a large ligand, or was on Mo or a silicide.", "In all 26 whole reactions that were checked against tabulated enthalpies (of metal halides, carbonyls and RuO₄), all four methods put the way from the gaseous precursor to the film too far uphill, by a mean 1.6 to 1.9 eV a molecule (47% to 57% of the mean size). Their spread doesn't show this error, and how it's shared among the steps is unknown.", "A random 162 steps were searched again on PET-MAD alone, about three times as hard and from another seed. In rev-vdW-DF2 its top was over 0.1 eV lower (about 14% of a typical barrier) in 24, and that much higher in 11. Only 10 of the lower ones were converged saddles that lead to the products, and those were at most 0.5 eV lower.", "As a test of the program alone, VASP made r²SCAN+rVV10 single points on the same structures for 1099 steps of smaller fragments without spin. Its barriers differed from our DFT code's by a mean 0.004 eV (0.6% of their mean size), and by at most 0.03."], "outcome": "The top is a saddle that was converged on DFT's forces, with a negative curvature along its mode. DFT relaxations from its two sides gave the structures before and after it. Those could stop at 0.05 eV/Å, so either may be a shelf and no true minimum.", "reaction_energy_eV": {"rev-vdW-DF2": -0.03, "r²SCAN+rVV10": -0.11, "optB88-vdW": 0.05, "RPBE": -0.6, "range": "0.65 eV, 329% of their mean size (0.16 eV without RPBE)", "signs": "differ"}, "in_rev-vdW-DF2": {"apart": {"Ta(CH3)3Cl2*": "Ta to 3 Si and 3 Ta; C to 1 Si; C to 1 Ta; H to 1 Ta; Cl to 1 Ta (×2)", "Si*": "Si to 3 Si and 1 Ta", "Ta(CH3)3Cl*": "Ta to 5 Si and 2 Ta; C to 1 Ta; H to 1 Ta; Cl to 1 Si", "SiCl*": "Si to 2 Si and 2 Ta"}, "along_the_path": {"before": {"eV_against_the_top_on_the_structures_mesh": -0.44, "parting_Ta1–Cl15_Å": 2.4, "forming_Cl15–Si16_Å": 3.86, "bonded": "Ta to 2 Si and 2 Ta; C to 1 Ta; H to 1 Ta; C to 1 Si; Cl to 1 Ta; Si to 1 Si and 2 Ta"}, "top": {"eV_against_the_top_on_the_structures_mesh": 0.0, "parting_Ta1–Cl15_Å": 2.64, "forming_Cl15–Si16_Å": 2.51, "bonded": "Ta to 2 Si and 2 Ta; C to 1 Ta; H to 1 Ta; C to 1 Si; Cl to 1 Ta; Si to 1 Si and 2 Ta"}, "after": {"eV_against_the_top_on_the_structures_mesh": -0.89, "parting_Ta1–Cl15_Å": 4.72, "forming_Cl15–Si16_Å": 2.1, "bonded": "Ta to 3 Si and 3 Ta; C to 1 Ta; C to 1 Si; Cl to 1 Ta; Si to 1 Si and 2 Ta"}}, "at_the_top": {"bonds_to_the_slab_Å": {"Ta1–Si(s)": [2.6, 2.63], "Ta1–Ta(s)": [3.32, 3.35], "C6–Ta(s)": [2.62], "H7–Ta(s)": [2.05], "C10–Si(s)": [2.0], "Cl14–Ta(s)": [2.58], "Si16–Si(s)": [2.28], "Si16–Ta(s)": [2.52, 2.78]}, "own_bonds_Å": {"Ta1–C2": 2.23, "Ta1–C6": 2.21, "C6–H7": 1.16, "Ta1–C10": 2.61, "Ta1–H11": 2.24, "Ta1–Cl14": 2.45, "Ta1–Cl15": 2.64, "Cl15–Si16": 2.51}, "bader_charge_e": -0.88, "bader_charges_e": {"Ta1": 1.74, "C2": -0.37, "C6": -0.5, "C10": -0.67, "Cl14": -0.6, "Cl15": -0.6, "Si16": 0.07}, "work_function_eV": {"clean": 4.94, "with_it": 4.83}, "d_band_centre_of_the_bonded_atoms_when_clean_eV": 0.6, "largest_move_of_a_slab_atom_Å": 0.28, "wavenumbers_cm-1": "93i 73 79 94 112 124 134 170 191 211 222 243 250 259 264 278 302 311 320 378 420 439 458 488 623 644 685 720 728 735 1181 1220 1243 1299 1344 1387 1392 1401 1427 2245 2827 2915 2925 2937 2987 2989 3013 3016"}}, "run_times": ["a search for a fragment's poses with the learned potential PET-MAD (102 atoms): 1,146 s on 16 vCPUs (AMD EPYC).", "a search for a step's saddles with the learned potential PET-MAD (103 atoms): 1,746 s on 16 vCPUs (AMD EPYC).", "rev-vdW-DF2 search for a saddle and its ends in our DFT code, with the learned potential PET-MAD choosing the steps, 2 runs (103 atoms): 779 to 1,319 s each on 16 vCPUs (AMD EPYC).", "rev-vdW-DF2 relaxation of a slab in our DFT code (87 atoms): 36 s on 16 vCPUs (AMD EPYC).", "rev-vdW-DF2 single point on a slab in our DFT code, with a search for lower electronic states, 3 runs (87 to 103 atoms): 43 to 812 s each on 16 vCPUs (AMD EPYC, Intel Xeon).", "r²SCAN+rVV10 single point on a slab in our DFT code, with a search for lower electronic states, 2 runs (87 to 103 atoms): 248 to 309 s each on 16 vCPUs (AMD EPYC).", "optB88-vdW single point on a slab in our DFT code, with a search for lower electronic states, 2 runs (87 to 103 atoms): 106 to 130 s each on 16 vCPUs (AMD EPYC, Intel Xeon).", "RPBE single point on a slab in our DFT code, with a search for lower electronic states, 2 runs (87 to 103 atoms): 67 to 101 s each on 16 vCPUs (AMD EPYC).", "searches for saddles and their ends with a learned potential, and not DFT (103 atoms): 11 s on one shared H100.", "rev-vdW-DF2 force constants of an adsorbate by finite differences in our DFT code, 3 runs (103 atoms): 625 to 1,305 s each on 16 vCPUs (AMD EPYC, Intel Xeon)."]}